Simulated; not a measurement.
{"property": "energy of a planar fault", "host": "Re", "host_structure": "hcp", "fault": "I1 stacking fault on (0 0 0 1)", "condition": "+2% of biaxial strain", "series": ["The I1 stacking fault on (0 0 0 1) in hcp Re, by biaxial strain"], "definition": "The energy is the excess over the perfect crystal, for each unit of the fault's area. The strain lies in the fault's plane, and the crystal is free along the normal.", "method": "r²SCAN, with plane waves and PAW, in a periodic cell of 11 atoms with no vacuum, and one fault in its 24 Å. The stacking defines the structure, so none was searched for. The atoms and the cell relaxed along the normal, keeping the threefold symmetry. The plane waves faded out smoothly about a cutoff of 420 eV, with Gaussian smearing of 0.2 eV, and energies are taken to zero width. It was relaxed on 22×22×3 (generalised) k-points, and its energy is on 39×39×6 (generalised). The DFT code's search for lower electronic states ran on each final structure, and included magnetic ones. PBEsol, RPBE and LDA repeated it as single points on r²SCAN's structures, at 330, 330 and 330 eV. The structures were scaled by 0.997 for PBEsol, 1.009 for RPBE and 0.992 for LDA, which brings the pure host to that functional's own volume. There is no spin–orbit coupling, and no vibration or temperature. Neighbours are listed out to 3.34 Å, or to 1.22 times the nearest one's distance if that is more.", "known_errors": "Against measured intrinsic faults in eight fcc metals, three of them from compilations, the median error was 7% (11 mJ/m²) in r²SCAN, 9% in PBEsol and 21% in RPBE. Other stackings weren't checked, nor any hcp metal but Co. Cells half as long again moved 14 faults' energies by 1.2 mJ/m² (0.5%) on average, and at most by 9 (2.5%). A metal's expansion is an estimate, corrected by the finer mesh's stress and a guessed stiffness, and can differ by 0.05 Å from its relaxed structure's. The effect of strain or of carriers hasn't been checked against measurements.", "fault_energy_mJ_per_m2": {"r2SCAN": 35.1, "PBEsol": 54.1, "RPBE": 45.0, "LDA": 62.6}, "agreement": "The methods agree on the sign. They span 27.5, or 56% of their mean size.", "at_the_fault_r2SCAN": {"energy_for_each_cell_of_the_plane_meV": 15.0, "area_of_that_cell_ang2": 6.86, "on_the_coarser_mesh_mJ_per_m2": 31.6, "expansion_along_the_normal_ang": 0.01, "layers_by_cubic_or_hexagonal_stacking": "hhhhhchhhhh", "nearest_inequivalent_atoms": [{"element": "Re", "height_ang": -4.41, "stacking": "hexagonal", "neighbours_ang": "3 Re at 2.722, 3 Re at 2.746, 6 Re at 2.814", "bader_charge_e": 0.0}, {"element": "Re", "height_ang": -2.19, "stacking": "hexagonal", "neighbours_ang": "3 Re at 2.729, 3 Re at 2.746, 6 Re at 2.814", "bader_charge_e": 0.02}, {"element": "Re", "height_ang": 0.0, "stacking": "cubic", "neighbours_ang": "6 Re at 2.729, 6 Re at 2.814", "bader_charge_e": -0.05}]}, "perfect_crystal_r2SCAN": {"space_group": "P6_3/mmc (194)", "unstrained_cell_to_which_the_indices_refer": {"a_ang": 2.759, "b_ang": 2.759, "c_ang": 4.461, "alpha": 90.0, "beta": 90.0, "gamma": 120.0}, "bulk_modulus_at_fixed_shape_and_sites_GPa": 387, "stress_xx_yy_zz_GPa_tension_positive": [13.3, 13.3, 0.0], "atoms": [{"element": "Re", "neighbours_ang": "6 Re at 2.734, 6 Re at 2.814", "bader_charge_e": 0.0}]}, "structure_r2SCAN": {"space_group": "R-3m (166)", "cell_ang": [[2.814, 0.0, 0.0], [1.407, 2.437, 0.0], [-1.407, 0.812, 24.197]], "atoms_ang": ["Re 0.000 0.000 0.005", "Re 1.407 0.812 2.189", "Re 1.407 2.437 4.406", "Re 1.407 0.812 6.589", "Re 1.407 2.437 8.804", "Re 1.407 0.812 10.997", "Re 0.000 1.625 13.190", "Re 1.407 0.812 15.404", "Re 0.000 1.625 17.588", "Re 1.407 0.812 19.804", "Re 0.000 1.625 21.989"]}, "run_times": ["r²SCAN relaxation of the perfect crystal, in the DFT code (2 atoms): 23 s on 8 vCPUs (AMD EPYC).", "r²SCAN relaxation of a fault, with single points of it and of the perfect crystal, in the DFT code (11 atoms): 515 s on 16 vCPUs (AMD EPYC 9755).", "PBEsol search for the perfect crystal's volume, in the DFT code (2 atoms): 11 s on 8 vCPUs (AMD EPYC).", "PBEsol single points on r²SCAN's structures, in the DFT code (11 atoms): 153 s on 16 vCPUs (Intel Xeon 6975P-C).", "RPBE search for the perfect crystal's volume, in the DFT code (2 atoms): 14 s on 8 vCPUs (AMD EPYC).", "RPBE single points on r²SCAN's structures, in the DFT code (11 atoms): 193 s on 16 vCPUs (AMD EPYC 9755).", "LDA search for the perfect crystal's volume, in the DFT code (2 atoms): 24 s on 8 vCPUs (Intel Xeon).", "LDA single points on r²SCAN's structures, in the DFT code (11 atoms): 152 s on 16 vCPUs (AMD EPYC 9755)."]}